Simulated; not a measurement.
{"property": "cleavage", "host": "ZrB2", "host_structure": "AlB2-type", "plane": "(1 1 -2 0)", "series": ["The cleavage of AlB2-type ZrB2", "The cleavage of AlB2-type crystals on (1 1 -2 0)"], "definition": "The work of separation is the energy to part the crystal at a cut, per unit area, and so is the sum of the two new faces' energies. The rigid one moves the two sides apart with no atom relaxed, and the traction is its slope with the opening. The cut is the one with the lowest relaxed work that was found in the plane's own cell, and the lowest work also counts any wider cell that was searched. Griffith's toughness is the stress intensity at which a sharp mode-I crack on this plane releases the lowest work, by anisotropic elasticity in plane strain. It is given as a range over the directions of the crack's front. It leaves out lattice trapping and plastic flow, so a ductile metal's real toughness is far higher. The z axis is the plane's normal, so a slab's upper face is (1 1 -2 0).", "method": "r²SCAN in VASP 6.6.1 (a patched build), on 30 atoms that are 15.8 Å thick, in a cell of 3.55 × 5.49 Å, with about 12.5 Å of vacuum once they're apart. The learned potential PET-MAD ranked 3 cuts of the plane's own cell, and searched the lowest for other forms, in 36 relaxations from shakes and bursts of heat. It searched 3 doubled cells likewise, for reconstructions and stepped cuts, in 970 more. r²SCAN then relaxed the starts that are listed, and every value and structure here is DFT's. No atom was added or removed, and a reconstruction of a longer period would be missed. Proposed forms in which a layer peels off were left out, since in a metastable crystal they begin another phase. So were clean faces on which the search's heat or hard shakes had put an atom on another element's site, or sunk one metal below another, which takes diffusion. The slab's middle, with 6 of its atoms, was held as in the crystal. The rest was relaxed on 48 k-points, and the energy is on 128 k-points, with Methfessel–Paxton smearing of 0.2 eV and, where its faces differ, a dipole correction. A relaxation had that only if the slab has a gap and its two vacuum levels differ by over 1 eV. The closed cell has the same points in the plane, and its cut was opened by lengthening its third vector, with fewer points along that as it opens, which can move the curve's tail by up to 3% of the work. All values are from plane waves to 600 eV and the PAW datasets Zr_sv_GW and B_GW. Stresses were corrected for the basis's Pulay stress. Moments, parallel on each face, were tried on any d elements among the atoms that lose bonds. A magnetic state is given if it's over 4 meV lower, so where moments are just setting in, a traction can be too high by a few per cent of the peak. PBEsol, RPBE and r²SCAN+rVV10 repeated the key energies, and the traction at r²SCAN's peak, as single points on its structures, strained to their own lattices, but for r²SCAN+rVV10, which is on r²SCAN's. The other functionals had the starting moments of r²SCAN's magnetic states, and tried no others. Bader's charges are from critic2. Neighbours are listed out to 2.23 Å, or to 1.22 times the nearest one's distance if that is more, and gaps are those on the k-mesh. There is no spin–orbit coupling, zero-point motion or temperature.", "known_errors": "The main method missed its check against published measurements, most of them taken from abstracts or at second hand: Griffith's toughness was off by 64% (1.3 MPa√m) at the median of 12 measured planes of metallic crystals, and too low in 9, as plastic flow adds to the real one, and the order was right in 60% of the pairs whose measurements differ by over 30%. The plane of lowest toughness was one that is seen to cleave most readily in 36 of 47 crystals. In a sample of planes, a finer k-mesh or a thicker slab moved the work by under 1%, but by 3% where a face reconstructs deeply. Single points in a second code, our DFT code, on the same structures gave most works within 2%, and all within about 4%. With dispersion a slab still attracts its images: twice the vacuum raised such functionals' works by up to 0.013 J/m², which is 3% of a layered crystal's. A harder search of the wider cells was then added wherever a wider form competes, except in metallic elements, but such a plane may have a still lower one. The traction is that of the cut of the lowest rigid work, and on the learned potential another cut's peak is over 10% lower in 4% of planes.", "rigid_work_of_separation_J_per_m2": {"r2SCAN": 7.51, "PBEsol": 7.99, "RPBE": 6.82, "r2SCAN+rVV10": 8.06}, "relaxed_work_of_separation_J_per_m2": {"r2SCAN": 7.14, "PBEsol": 7.65, "RPBE": 6.49, "r2SCAN+rVV10": 7.69}, "relaxed_work_of_separation_in_a_wider_cell_J_per_m2": {"r2SCAN": 6.64, "PBEsol": 7.16, "RPBE": 6.01, "r2SCAN+rVV10": 7.21}, "agreement_on_the_lowest_work": "The methods span 1.2 J/m², or 18% of their mean size.", "peak_traction_GPa": {"r2SCAN": 56.3, "PBEsol": 58.6, "RPBE": 52.8, "r2SCAN+rVV10": 57.4}, "agreement_on_the_traction": "The methods span 5.8 GPa, or 10% of their mean size.", "opening_at_the_peak_r2SCAN_ang": 0.6, "Griffith_toughness_r2SCAN_MPa_sqrt_m": [1.92, 1.95], "stiffness_along_the_normal_r2SCAN_GPa": 575, "cut": {"bonds_broken_in_the_cell": "2 B–B of 1.83 Å, 8 Zr–B of 2.55 Å", "outermost_atoms": "1 Zr + 2 B on both faces", "gap_between_its_atomic_planes_ang": 1.58, "bonds_broken_per_nm2": 51.3, "rigid_work_per_broken_bond_r2SCAN_eV": 0.91}, "perfect_crystal_r2SCAN": {"space_group": "P6/mmm (191)", "conventional_cell_to_which_the_indices_refer": {"a_ang": 3.168, "c_ang": 3.551, "gamma": 120.0}, "atoms": [{"element": "Zr", "neighbours_ang": "12 B at 2.549", "bader_charge_e": 1.61}, {"element": "B", "neighbours_ang": "3 B at 1.829", "bader_charge_e": -0.81}]}, "rigid_opening_r2SCAN": {"columns": ["opening_ang", "energy_J_per_m2", "traction_GPa"], "rows": ["0 | 0.0 | -0.01", "0.15 | 0.239 | 29.5", "0.3 | 0.82 | 46.3", "0.45 | 1.581 | 54.3", "0.6 | 2.415 | 56.3", "0.8 | 3.519 | 53.5", "1.05 | 4.754 | 43.3", "1.4 | 5.868 | 22.2", "1.9 | 6.65 | 11.1", "2.6 | 7.171 | 4.68", "3.6 | 7.43 | 1.21", "apart | 7.51 | –"]}, "starts_on_the_coarser_mesh_r2SCAN": [{"start": "the rigid cut", "work_J_per_m2": 7.14, "ended": "as the one given"}, {"start": "a shake of the best", "work_J_per_m2": 7.14}, {"start": "the potential's lowest", "cells": 2, "cut": "another, which is stepped", "work_J_per_m2": 6.64, "ended": "as the one given"}], "relaxed_slab_r2SCAN": {"work_function_eV": 4.01, "outermost_atoms_of_either_face": [{"element": "Zr", "depth_ang": 0.0, "moved_outwards_ang": 0.07, "moved_sideways_ang": 0.0, "neighbours_ang": "4 B at 2.570, 4 B at 2.598", "bader_charge_e": 1.62}, {"element": "B", "depth_ang": 0.16, "moved_outwards_ang": -0.09, "moved_sideways_ang": 0.06, "neighbours_ang": "1 B at 1.708, 1 B at 1.766", "bader_charge_e": -0.84}, {"element": "B", "depth_ang": 1.62, "moved_outwards_ang": 0.03, "moved_sideways_ang": 0.01, "neighbours_ang": "1 B at 1.766, 1 B at 1.799, 1 B at 1.862", "bader_charge_e": -0.79}, {"element": "Zr", "depth_ang": 1.63, "moved_outwards_ang": 0.03, "moved_sideways_ang": 0.0, "neighbours_ang": "4 B at 2.457, 8 B at 2.563", "bader_charge_e": 1.65}], "structure": {"cell_ang": [[3.551, 0.0, 0.0], [0.0, 5.487, 0.0], [0.0, 0.0, 26.8]], "atoms_ang": ["Zr 0.000 5.487 6.178", "B -1.776 3.597 6.339", "B -1.776 1.889 6.339", "Zr 0.000 8.230 7.807", "B -1.776 6.386 7.802", "B -1.776 4.587 7.802", "Zr 0.000 10.973 9.413", "B -1.776 9.147 9.418", "B -1.776 7.312 9.418", "Zr 0.000 13.716 11.018", "B -1.776 11.888 10.995", "B -1.776 10.058 10.995", "Zr 0.000 16.460 12.585", "B -1.776 14.631 12.585", "B -1.776 12.802 12.585", "Zr 0.000 19.203 14.169", "B -1.776 17.374 14.169", "B -1.776 15.545 14.169", "Zr 0.000 21.946 15.737", "B -1.776 20.117 15.759", "B -1.776 18.288 15.759", "Zr 0.000 24.689 17.342", "B -1.776 22.864 17.337", "B -1.776 21.028 17.337", "Zr 0.000 27.433 18.948", "B -1.776 25.589 18.952", "B -1.776 23.790 18.952", "Zr 0.000 30.176 20.577", "B -1.776 28.286 20.415", "B -1.776 26.579 20.415"]}}, "slab_in_the_wider_cell_r2SCAN": {"cell": "5.49 × 7.10 Å", "sort": "a stepped cut, which shares the atoms otherwise between the sides", "work_function_eV": {"upper_face": 3.77, "lower_face": 2.86}, "outermost_atoms_of_the_upper_face": [{"element": "B", "depth_ang": 0.0, "neighbours_ang": "1 B at 1.600, 2 B at 1.672", "bader_charge_e": -0.4}, {"element": "Zr", "depth_ang": 0.78, "neighbours_ang": "4 B at 2.582, 4 B at 2.609, 4 B at 2.963", "bader_charge_e": 1.74}, {"element": "Zr", "depth_ang": 0.85, "neighbours_ang": "4 B at 2.516, 4 B at 2.553", "bader_charge_e": 1.62}, {"element": "B", "depth_ang": 0.95, "neighbours_ang": "1 B at 1.672, 1 B at 1.766, 1 B at 1.803", "bader_charge_e": -0.69}, {"element": "B", "depth_ang": 2.44, "neighbours_ang": "1 B at 1.766, 1 B at 1.798, 1 B at 1.856", "bader_charge_e": -0.76}], "outermost_atoms_of_the_lower_face": [{"element": "Zr", "depth_ang": 0.0, "neighbours_ang": "2 B at 2.439, 2 B at 2.468, 2 B at 2.602", "bader_charge_e": 1.44}, {"element": "B", "depth_ang": 0.05, "neighbours_ang": "1 B at 1.780, 1 B at 1.803", "bader_charge_e": -0.98}, {"element": "B", "depth_ang": 1.51, "neighbours_ang": "1 B at 1.767, 1 B at 1.857", "bader_charge_e": -1.21}, {"element": "Zr", "depth_ang": 1.51, "neighbours_ang": "2 B at 2.473, 4 B at 2.555, 4 B at 2.573", "bader_charge_e": 1.6}, {"element": "B", "depth_ang": 1.58, "neighbours_ang": "2 B at 1.805, 1 B at 1.816", "bader_charge_e": -0.83}], "structure": {"cell_ang": [[0.0, 5.487, 0.0], [-7.103, 0.0, 0.0], [0.0, 0.0, 28.3]], "atoms_ang": ["Zr -0.150 -5.487 6.286", "B -1.779 -1.854 6.332", "B -1.779 -3.633 6.332", "Zr 3.700 -5.487 6.285", "B 1.774 -4.603 7.798", "B 1.774 -6.370 7.798", "Zr 0.002 -8.230 7.800", "B -1.776 -4.583 7.864", "B -1.776 -6.391 7.864", "Zr 3.547 -8.230 7.799", "B 1.775 -7.321 9.393", "B 1.775 -9.139 9.393", "Zr 0.003 -10.973 9.414", "B -1.776 -7.318 9.426", "B -1.776 -9.142 9.426", "Zr 3.547 -10.973 9.417", "B 1.776 -10.058 10.996", "B 1.776 -11.888 10.996", "Zr 0.005 -13.716 10.999", "B -1.777 -10.057 11.010", "B -1.777 -11.889 11.010", "Zr 3.545 -13.716 10.997", "B 1.776 -12.802 12.585", "B 1.776 -14.631 12.585", "Zr 0.000 -16.460 12.585", "B -1.776 -12.802 12.585", "B -1.776 -14.631 12.585", "Zr 3.551 -16.460 12.585", "B 1.776 -15.545 14.169", "B 1.776 -17.374 14.169", "Zr 0.000 -19.203 14.169", "B -1.776 -15.545 14.169", "B -1.776 -17.374 14.169", "Zr 3.551 -19.203 14.169", "B 1.776 -18.288 15.753", "B 1.776 -20.117 15.753", "Zr 0.000 -21.946 15.753", "B -1.776 -18.288 15.753", "B -1.776 -20.117 15.753", "Zr 3.551 -21.946 15.753", "B 1.773 -21.026 17.327", "B 1.773 -22.866 17.327", "Zr 0.000 -24.689 17.335", "B -1.773 -21.027 17.329", "B -1.773 -22.865 17.329", "Zr 3.552 -24.689 17.365", "B 1.766 -23.790 18.937", "B 1.766 -25.588 18.937", "Zr 0.000 -27.433 18.921", "B -1.764 -23.790 18.937", "B -1.764 -25.589 18.937", "Zr 3.553 -27.433 18.928", "B -0.799 -27.433 21.377", "B 1.841 -26.531 20.428", "Zr 0.000 -30.176 20.594", "B -1.839 -26.531 20.429", "B -1.839 -28.334 20.429", "Zr 3.553 -30.176 20.523", "B 1.841 -28.334 20.428", "B 0.800 -32.919 21.377"]}}, "run_times": ["r²SCAN relaxation of the crystal, in VASP (3 atoms): 232 s on 16 vCPUs (AMD EPYC).", "a search of cuts and their faces on the learned potential PET-MAD (30 atoms): 112 s on 16 vCPUs (AMD EPYC).", "r²SCAN relaxation of a slab, in VASP, 3 runs (30 to 60 atoms): 1,057 to 4,176 s each on 32 vCPUs (AMD EPYC).", "r²SCAN trial of moments, in VASP, 2 runs (30 to 60 atoms): 818 to 3,444 s each on 32 vCPUs (AMD EPYC).", "r²SCAN relaxation of a slab, from a shake, in VASP (30 atoms): 1,764 s on 32 vCPUs (AMD EPYC).", "r²SCAN single point of the closed cell, in VASP (30 atoms): 412 s on 32 vCPUs (AMD EPYC).", "r²SCAN single point of a slab, in VASP, 4 runs (30 to 60 atoms): 525 to 5,305 s each on 32 vCPUs (AMD EPYC, Intel Xeon).", "r²SCAN single point of a partly opened cut, in VASP, 10 runs (30 atoms): 487 to 1,171 s each on 32 vCPUs (AMD EPYC, Intel Xeon).", "PBEsol relaxation of the crystal, in VASP (3 atoms): 47 s on 16 vCPUs (AMD EPYC).", "PBEsol single point of the closed cell, in VASP (30 atoms): 279 s on 32 vCPUs (Intel Xeon).", "PBEsol single point of a slab, in VASP, 4 runs (30 to 60 atoms): 325 to 1,929 s each on 32 vCPUs (AMD EPYC, Intel Xeon).", "PBEsol single point of a partly opened cut, in VASP (30 atoms): 233 s on 32 vCPUs (AMD EPYC).", "RPBE relaxation of the crystal, in VASP (3 atoms): 37 s on 16 vCPUs (AMD EPYC).", "RPBE single point of the closed cell, in VASP (30 atoms): 280 s on 32 vCPUs (AMD EPYC).", "RPBE single point of a slab, in VASP, 4 runs (30 to 60 atoms): 334 to 1,711 s each on 32 vCPUs (AMD EPYC, Intel Xeon).", "RPBE single point of a partly opened cut, in VASP (30 atoms): 319 s on 32 vCPUs (Intel Xeon).", "r²SCAN+rVV10 single point of the closed cell, in VASP (30 atoms): 515 s on 32 vCPUs (AMD EPYC).", "r²SCAN+rVV10 single point of a slab, in VASP, 4 runs (30 to 60 atoms): 722 to 3,521 s each on 32 vCPUs (AMD EPYC, Intel Xeon).", "r²SCAN+rVV10 single point of a partly opened cut, in VASP (30 atoms): 947 s on 32 vCPUs (Intel Xeon).", "a search of faces in a wider cell on the learned potential PET-MAD, 6 runs (60 atoms): 400 to 1,031 s each on 16 vCPUs (AMD EPYC, Intel Xeon).", "r²SCAN phonons and stiffness of the unstrained crystal, in VASP (24 atoms): 860 s on 32 vCPUs (AMD EPYC)."]}